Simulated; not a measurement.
{"formula": "Hf3NiPd3As4", "space_group": "Pm", "property": "electric field gradients and quadrupole couplings", "method": {"name": "r²SCAN", "program": "our DFT code", "known_error": "In our tests on 74 crystals, 83 quadrupole couplings of various elements lay typically 10% from the measured ones, and within 25% four times in five, though small ones can be far off."}, "notes": ["The gradients are for atoms at rest. Vzz is the tensor's principal value of largest size. A coupling is the size of eQVzz/h, for the isotope's tabulated quadrupole moment Q (Stone, IAEA, INDC(NDS)-0833, 2021). A site's number counts its element's sites in the structure's order.", "Spin–orbit coupling is left out, which can move the gradients at and beside Hf. In our tests it moved some heavy elements' by next to nothing, and Bi's in Bi₂Se₃ by over half.", "The gradient at Ni is less sure than the known error says. In our repeats of gradients over 0.3 × 10²¹ V/m² that passed our other checks, our DFT code's and VASP's sizes differed by over a quarter at 17 of 48 sites of Ni and 12 of 44 of Ir, against 4% of all others."], "caution": "Some of these results are doubtful; see the notes after them.", "values": {"sites": {"Hf1": {"Vzz_1e21_V_per_m2": -11.3, "asymmetry": 0.4, "isotope": "177Hf", "quadrupole_coupling_size_MHz": 922, "highest_NQR_line_MHz": 194}, "Hf2": {"Vzz_1e21_V_per_m2": -8.65, "asymmetry": 0.37, "isotope": "177Hf", "quadrupole_coupling_size_MHz": 705, "highest_NQR_line_MHz": 149}, "Hf3": {"Vzz_1e21_V_per_m2": 12.9, "asymmetry": 0.87, "isotope": "177Hf", "quadrupole_coupling_size_MHz": 1050, "highest_NQR_line_MHz": 207}, "Ni": {"Vzz_1e21_V_per_m2": -2.25, "asymmetry": 0.46, "isotope": "61Ni", "quadrupole_coupling_size_MHz": 8.81, "highest_NQR_line_MHz": 4.56}, "Pd1": {"Vzz_1e21_V_per_m2": null}, "Pd2": {"Vzz_1e21_V_per_m2": null}, "Pd3": {"Vzz_1e21_V_per_m2": null}, "As1": {"Vzz_1e21_V_per_m2": -2.91, "asymmetry": 0.75, "Vzz_axis": "along b", "isotope": "75As", "quadrupole_coupling_size_MHz": 21.9, "highest_NQR_line_MHz": 11.9}, "As2": {"Vzz_1e21_V_per_m2": -14.5, "asymmetry": 0.91, "Vzz_axis": "towards a neighbouring Hf", "isotope": "75As", "quadrupole_coupling_size_MHz": 109, "highest_NQR_line_MHz": 61.8}, "As3": {"Vzz_1e21_V_per_m2": 11.9, "asymmetry": 0.21, "Vzz_axis": "towards a neighbouring Pd", "isotope": "75As", "quadrupole_coupling_size_MHz": 89.7, "highest_NQR_line_MHz": 45.2}, "As4": {"Vzz_1e21_V_per_m2": 6.1, "asymmetry": 0.33, "Vzz_axis": "at 15° to its shortest bond (to Pd)", "isotope": "75As", "quadrupole_coupling_size_MHz": 45.9, "highest_NQR_line_MHz": 23.4}}}, "structure": {"cell": {"a": 6.579, "b": 3.871, "c": 7.511, "beta": 90.22}, "sites": [["Hf", "1a", 0, 0, 0], ["Hf", "1a", 0.4883, 0, 0.8645], ["Hf", "1b", 0.5657, 0.5, 0.4825], ["Ni", "1a", 0.4059, 0, 0.2324], ["Pd", "1a", 0.8964, 0, 0.6154], ["Pd", "1b", 0.1918, 0.5, 0.7449], ["Pd", "1b", 0.6571, 0.5, 0.1147], ["As", "1a", 0.2868, 0, 0.5338], ["As", "1a", 0.7989, 0, 0.2998], ["As", "1b", 0.2661, 0.5, 0.0875], ["As", "1b", 0.7792, 0.5, 0.8015]], "relaxed_in": "r²SCAN", "starting_structure": "a calculated one from the Open Quantum Materials Database"}, "ground_state": {"method": "r²SCAN", "program": "our DFT code", "energy_above_hull_meV_per_atom": 13, "magnetic_order": "none"}, "notes_on_the_results": {"notes": ["In 10²¹ V/m², Vzz comes out as −2.78 (asymmetry 0.17) at Pd1, +1.97 (asymmetry 0.91) at Pd2 and +3.34 (asymmetry 0.28) at Pd3. That isn't given as a value, since it's what is left of large parts that cancel, on which our codes have disagreed.", "By Löwdin's projections, As2's p orbital along the axis of Vzz holds 1.35 electrons, and the two across it 1.22 each on average; As3's p orbital along the axis of Vzz holds 1.19 electrons, and the two across it 1.31 each on average; As4's p orbital along the axis of Vzz holds 1.26 electrons, and the two across it 1.30 each on average. These counts move charge from anions to cations, so they compare only between sites with like neighbours, and to about 0.03 electron. In our tests an imbalance of under 0.2 electron followed the gradient poorly.", "At Hf1, Hf2, Hf3 and Ni, a coarser mesh of k-points may change the gradient by up to a quarter, or by 0.04 × 10²¹ V/m² where it is small.", "Where the asymmetry is near 1, Vzz's sign and axis say little."]}, "run_times": {"this_property": ["Our DFT code, r²SCAN single point with electric field gradients, 2 runs (11 atoms): 35 s (448 k-points) and 60 s (1,008 k-points) on 16 vCPUs (AMD EPYC).", "Our DFT code, r²SCAN single point (11 atoms, 448 k-points): 44 s on 16 vCPUs (AMD EPYC).", "Together these used 37 vCPU-minutes."]}}